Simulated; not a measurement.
{"formula": "PbBr2", "space_group": "Pnma", "property": "the gap and the moments in a hybrid functional", "method": {"name": "a hybrid functional, starting from the crystal as relaxed in r²SCAN+rVV10", "program": "dft", "settings": {"hybrid": "B3LYP"}, "run_in": "B3LYP", "as_run": ["The DFT code calculated the crystal as relaxed in r²SCAN+rVV10, with no atom moved, in B3LYP, which has 20% exact exchange at every range, with parameters fitted to molecules."], "in_general": "Bands and any moments are made self-consistent in the hybrid from the ground state's magnetic order, with atoms held and without spin–orbit coupling. The less a crystal screens, the more exact exchange it needs. In our tests against 125 nonmagnetic solids' measured gaps, HSE06 was mostly nearer where PBE0 gave under 5 eV, which averaged 0.5 too wide. PBE0 was nearer above. Beyond 6.5 eV both fell short. The DFT code gives the levels and the moments, and our own scripts find the band edges among them.", "caveats": ["Spin–orbit coupling, which is left out, may narrow this gap. In our tests on 186 insulators with lead, pooled over methods from PBE and r²SCAN to hybrids and G₀W₀, it took 0.3 eV off the gap in the median, and up to 1.4."]}, "notes": ["The DFT code calculated the crystal as relaxed in r²SCAN+rVV10, with no atom moved, in B3LYP, which has 20% exact exchange at every range, with parameters fitted to molecules."], "structure": {"cell": {"a": 8.004, "b": 4.725, "c": 9.581}, "sites": [["Pb", "4c", 0.2344, 0.25, 0.0895], ["Br", "4c", 0.0172, 0.25, 0.8384], ["Br", "4c", 0.1419, 0.25, 0.4206]], "relaxed_in": "r²SCAN+rVV10", "starting_structure": "a measured one from the Crystallography Open Database"}, "values": {"band_gap_by_B3LYP_in_eV": 4.43}, "notes_on_the_results": {"notes": ["Band gap (B3LYP): 4.43 eV, indirect, from a point near k = (0.39, 0.45, 0.03) to a point near k = (0.37, 0, 0.41). The least direct gap is 4.55 eV, at a point near k = (0.31, 0.31, 0). Spin–orbit coupling, which is left out, may narrow this gap. In our tests on 186 insulators with lead, pooled over methods from PBE and r²SCAN to hybrids and G₀W₀, it took 0.3 eV off the gap in the median, and up to 1.4. r²SCAN+rVV10's own gap is 3.54 eV, and its least direct gap is 3.66 eV. Here k is in the reciprocal axes of the conventional cell."]}, "run_times": {"this_calculation": ["B3LYP single point with band energies (12 atoms, 16 k-points, bands at 11 k-points): 1.8 min on 16 vCPUs (AMD EPYC)."]}}